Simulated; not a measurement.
{"formula": "Rb2CdGeCl6", "space_group": "Fm-3m", "property": "effective masses", "method": {"name": "r²SCAN+rVV10 without spin–orbit coupling or phonons, as the bare bands' conductivity masses, averaged over each edge's carriers at 300 K", "program": "The DFT code and BoltzTraP2 26.3.1", "known_error": "In our tests against HSE06 with spin–orbit coupling, r²SCAN's mean masses were 8% off for the electrons of 12 semiconductors and 13% off for the holes of nine, which were mostly too light."}, "notes": ["The distance to the next band is the least at one k-point, among the states within 0.1 eV of the edge.", "The remaining notes are on the crystal's structure and ground state.", "The gap of a halide in r²SCAN+rVV10 is typically 25 to 35% too narrow, by our tests."], "values": {"electron_mass_mₑ": 0.32, "electron_density_of_states_mass_mₑ": 0.79, "effective_density_of_conduction_states_at_300_K_per_cm3": 1.8e+19, "conduction_bottom_at": "L", "distance_to_the_next_conduction_band_eV": 2.59, "hole_mass_mₑ": 0.61, "hole_density_of_states_mass_mₑ": 2.0, "effective_density_of_valence_states_at_300_K_per_cm3": 7.2e+19, "valence_top_at": "X", "distance_to_the_next_valence_band_eV": 1.62}, "structure": {"cell": {"a": 10.385}, "sites": [["Rb", "8c", 0.25, 0.25, 0.25], ["Cd", "4a", 0, 0, 0], ["Ge", "4b", 0.5, 0.5, 0.5], ["Cl", "24e", 0.2497, 0, 0]], "relaxed_in": "r²SCAN+rVV10", "starting_structure": "a calculated one from the Open Quantum Materials Database"}, "ground_state": {"method": "r²SCAN+rVV10", "program": "dft", "energy_above_hull_meV_per_atom": 42, "magnetic_order": "none"}, "run_times": {"this_property": ["r²SCAN+rVV10 single point with band energies (10 atoms, 3×3×3 k-mesh, bands at 16 k-points): 13 s on 4 vCPUs (Intel Xeon).", "r²SCAN+rVV10 single point with band energies, 5 runs (10 atoms, 3×3×3 k-mesh): from 8 s (bands at 77 k-points) to 35 s (bands at 320 k-points) on 16 vCPUs (Intel Xeon), summing to 79 s.", "BoltzTraP2, band interpolation and Boltzmann transport (10 atoms, 2 bands, 445 irreducible k-points): 9 s on 4 vCPUs (AMD EPYC).", "Together these used 23 vCPU-minutes."]}}